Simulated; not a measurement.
{"reaction": "MoOCl4 + H2 → Mo(O)HCl3 + HCl", "what": "Exchange of Cl in tetrachlorooxomolybdenum with H2, in the gas", "about": "Each species is calculated as one uncharged molecule in vacuum, in its lowest form found, whatever its form in a real solid, liquid or vapour. Molecules are chosen to fill series, and some have never been made.", "series": ["Exchange of X in Mo(O)X4 with H2, in the gas", "Exchange of Cl in MoOCl4 with a co-reactant, in the gas"], "method": {"program": "The DFT code, in Gaussian basis sets, with all electrons and scalar relativity (X2C).", "structures": "Shapes, conformers and spins were searched with the learned potential OrbMol-v2. The lowest few of each spin were then relaxed in PBE0-D3(BJ), which also gave the harmonic vibrations. That used x2c-TZVPPall on C and H, and the energies' basis on other atoms.", "energies": "Single points on those structures, each with a search for lower electronic states, in x2c-TZVPPall (quadruple zeta from K on) with added diffuse functions, and with no counterpoise correction. Open shells are unrestricted, and so is a singlet where that lowers it. Each species has the spin that is lowest in ωB97M-V, which is the main method. ωB97M(2) is a double hybrid.", "CCSD(T)": "On restricted Hartree–Fock orbitals, in x2c-TZVPPall, plus MP2's change on going to x2c-QZVPPall with added diffuse functions. Hf to Hg instead have cc-pwCVTZ-PP and cc-pwCVQZ-PP, with core potentials. The valence is correlated, with any shells just under it, and the rest is frozen. It isn't extrapolated to a complete basis.", "thermal_terms": "An ideal gas at 1 bar, of rigid rotors with PBE0-D3(BJ)'s unscaled harmonic vibrations. The entropy of modes under about 100 cm⁻¹ is damped by Grimme's formula. Only one conformer counts, so entropies and free energies of floppy molecules are rough. All the methods share these terms, and the spin–orbit shift.", "charges_and_bond_orders": "Intrinsic charges and spin populations come from the DFT code's own form of intrinsic atomic orbitals, and bond orders are Wiberg–Mayer indices in similar orbitals.", "spin_orbit_coupling": "Its shift is that of self-consistent two-component PBE0, in a triple-zeta basis with spin–orbit core potentials on heavy atoms. A light degenerate radical has its first-order lowering instead, and a free F, Cl or Br atom has its hydride's shift plus that lowering (an atom's from the DFT code's built-in PBE atom)."}, "check_against_measurements": "This reaction counts as unchecked, as the check had too few cases like it. On 30 measured exchange enthalpies (nearly all the mean, per ligand, of replacing all of a centre's halides, methyls or hydrides with HF or water), ωB97M-V is off by a mean of 5 kJ/mol (11%), and passes the marks that were set beforehand.", "check_of_the_search": "Of 139 random reactions that were searched again, with 2.5 times the effort and other random starts, 0 of 263 species and 2 of 32 saddles came out over 4 kJ/mol lower. The largest fall in a barrier was 41 kJ/mol (13%). The reaction enthalpies moved by a mean of 0.1 kJ/mol (0.04%). That leaves out 1 whose repeat hadn't ended.", "products_less_reactants": {"enthalpy_at_298_K_kJ_per_mol": {"ωB97M-V": 32.7, "PBE0-D3(BJ)": 43.5, "r²SCAN-D4": 63.3, "ωB97M(2)": 47.7, "CCSD(T)": 37.0}, "agreement": "The 5 values agree on its sign. They span 31 kJ/mol, or 94% of ωB97M-V's.", "its_parts_kJ_per_mol": {"ωB97M-V electronic energy": 27.5, "spin–orbit shift": 0.0, "PBE0-D3(BJ) zero-point energy": 8.6, "heating to 298 K": -3.4}, "PBE0-D3(BJ)_entropy_at_298_K_J_per_mol_K": 42, "ωB97M-V_Gibbs_energy_at_1_bar_kJ_per_mol": {"298 K": 20, "500 K": 12, "700 K": 5}, "D3(BJ)_dispersion's_part_of_PBE0's_value_kJ_per_mol": 6.3}, "barrier": {"path": "One step, in the reactant's spin, in which one molecule of the co-reactant binds to the centre, and passes a hydrogen to the leaving ligand's donor atom. No other mechanism was searched, and one may be faster.", "search": "It's the lowest found in 16 tries with the learned potential OrbMol-v2, refined in PBE0-D3(BJ). It was followed downhill to both sides in PBE0-D3(BJ) too.", "check_against_measurements": "This kind of step is unchecked, as the check had no such case. A check on 9 measured activation energies (of β-hydride elimination from alkyls of B, Al and Ga, and of the decay of SiH4, Si2H6 and GeH4) missed its marks, as only 5 gave a saddle in PBE0. With ωB97M-V added for such saddles, 9 of the same cases give one, and ωB97M-V is off by a mean of 10 kJ/mol (6.3%), and most on Si2H6, whose saddle lies under its products. Its changes between like molecules are 83% off, and too few are clear for a verdict.", "from_the_separate_reactants_to_the_saddle_without_tunnelling": {"enthalpy_at_298_K_kJ_per_mol": {"ωB97M-V": 136.7, "PBE0-D3(BJ)": 122.9, "r²SCAN-D4": 128.5, "ωB97M(2)": 135.0, "CCSD(T)": 132.4}, "agreement": "The 5 values agree on its sign. They span 14 kJ/mol, or 10% of ωB97M-V's.", "its_parts_kJ_per_mol": {"ωB97M-V electronic energy": 133.6, "spin–orbit shift": 0.1, "PBE0-D3(BJ) zero-point energy": 11.1, "heating to 298 K": -8.0}, "PBE0-D3(BJ)_entropy_at_298_K_J_per_mol_K": -109, "ωB97M-V_Gibbs_energy_at_1_bar_kJ_per_mol": {"298 K": 169, "500 K": 193, "700 K": 217}, "D3(BJ)_dispersion's_part_of_PBE0's_value_kJ_per_mol": -5.8}, "saddle_in_PBE0-D3(BJ)": {"imaginary_wavenumber_cm⁻¹": 255, "breaking": [{"bond": "H–H", "length_Å": 0.939, "order": 0.4}, {"bond": "Mo–Cl", "length_Å": 2.608, "order": 0.48}], "forming": [{"bond": "Cl–H", "length_Å": 1.569, "order": 0.41}, {"bond": "Mo–H", "length_Å": 1.813, "order": 0.42}], "moving_hydrogen's_intrinsic_charge_e": 0.16, "centre's_intrinsic_charge_e": 1.35, "atoms_Å": "Mo 0.000 0.000 0.000; O -0.469 -1.027 1.199; Cl -2.247 0.261 -1.297; Cl 0.327 -1.237 -1.856; Cl 2.207 -0.205 0.524; Cl 0.484 2.276 -0.081; H -1.269 0.998 0.825; H -1.862 0.808 0.122"}}, "rates": {"method": "Transition-state theory for this one path, with no tunnelling or recrossing, for a free precursor molecule in 100 Pa of the co-reactant. It's capped where the step or its reverse would outrun the collisions of hard spheres 5 Å across. It's the forward rate alone, in the high-pressure limit, so a small molecule at a reactor's pressure can be far slower, and a surface far faster. The rates aren't checked against measurements, and an error of 10 kJ/mol changes one 8-fold at 300 °C. The methods share their entropies, whose error can be tenfold too, and isn't in the spread.", "200 °C": {"log10_of_the_rate_per_s": {"ωB97M-V": -10.9, "PBE0-D3(BJ)": -9.4, "r²SCAN-D4": -10.0, "ωB97M(2)": -10.7, "CCSD(T)": -10.5}, "spread_across_methods_in_powers_of_ten": 1.5, "in_ωB97M-V": {"set_by": "the saddle", "ΔH_kJ_per_mol": 134, "log10_of_the_prefactor_of_exp(−ΔH/RT)_per_s": 3.8}}, "300 °C": {"log10_of_the_rate_per_s": {"ωB97M-V": -8.3, "PBE0-D3(BJ)": -7.0, "r²SCAN-D4": -7.6, "ωB97M(2)": -8.1, "CCSD(T)": -7.9}, "spread_across_methods_in_powers_of_ten": 1.3, "in_ωB97M-V": {"set_by": "the saddle", "ΔH_kJ_per_mol": 133, "log10_of_the_prefactor_of_exp(−ΔH/RT)_per_s": 3.8}}, "400 °C": {"log10_of_the_rate_per_s": {"ωB97M-V": -6.5, "PBE0-D3(BJ)": -5.4, "r²SCAN-D4": -5.8, "ωB97M(2)": -6.3, "CCSD(T)": -6.1}, "spread_across_methods_in_powers_of_ten": 1.1, "in_ωB97M-V": {"set_by": "the saddle", "ΔH_kJ_per_mol": 132, "log10_of_the_prefactor_of_exp(−ΔH/RT)_per_s": 3.8}}}, "species": [{"species": "MoOCl4", "name": "tetrachlorooxomolybdenum", "formula": "Cl4MoO", "spin": "singlet", "starts_relaxed": {"by the learned potential": 16, "by DFT, until clearly higher": 3}, "in_PBE0-D3(BJ)": {"bonds_to_the_centre": [{"ligand": "O", "count": 1, "distances_Å": {"Mo–O": 1.633}, "bond_order": 2.02, "relaxed_force_constant_N_per_m": 952, "ligand's_intrinsic_charge_e": -0.33}, {"ligand": "Cl", "count": 4, "distances_Å": {"Mo–Cl": 2.278}, "bond_order": 0.87, "relaxed_force_constant_N_per_m": 212, "ligand's_intrinsic_charge_e": -0.28}], "angles_degrees": {"Cl–Mo–Cl": [86, 87, 151], "Cl–Mo–O": [104]}, "centre's_charge_e": {"intrinsic": 1.46, "Bader": 2.42}, "dipole_moment_D": 0.14, "highest_filled_level_eV": -8.86, "orbital_gap_eV": 3.27, "zero_point_energy_kJ_per_mol": 23.4, "entropy_at_298_K_J_per_mol_K": 379, "strongest_harmonic_infrared_bands_[cm⁻¹,km/mol]": [[153, 33], [263, 2], [404, 6], [414, 396], [1096, 101]], "atoms_Å": "Mo 0.000 0.000 0.000; O -0.665 -0.714 1.310; Cl -1.781 0.538 -1.315; Cl 0.373 -1.719 -1.449; Cl 2.239 -0.049 0.415; Cl 0.089 2.211 0.545"}}, {"species": "H2", "name": "hydrogen", "formula": "H2", "smiles": "[H][H]", "spin": "singlet"}, {"species": "Mo(O)HCl3", "name": "trichlorohydridooxomolybdenum", "formula": "HCl3MoO", "spin": "singlet", "starts_relaxed": {"by the learned potential": 16, "by DFT, until clearly higher": 3}, "in_PBE0-D3(BJ)": {"bonds_to_the_centre": [{"ligand": "O", "count": 1, "distances_Å": {"Mo–O": 1.641}, "bond_order": 1.98, "relaxed_force_constant_N_per_m": 928, "ligand's_intrinsic_charge_e": -0.38}, {"ligand": "H", "count": 1, "distances_Å": {"Mo–H": 1.664}, "bond_order": 0.75, "relaxed_force_constant_N_per_m": 234, "ligand's_intrinsic_charge_e": -0.1}, {"ligand": "Cl", "count": 3, "distances_Å": {"Mo–Cl": 2.265}, "bond_order": 0.9, "relaxed_force_constant_N_per_m": 231, "ligand's_intrinsic_charge_e": -0.27}], "angles_degrees": {"Cl–Mo–Cl": [96, 143], "Cl–Mo–H": [73, 134], "Cl–Mo–O": [103, 119], "H–Mo–O": [107]}, "centre's_charge_e": {"intrinsic": 1.34, "Bader": 2.25}, "dipole_moment_D": 0.39, "highest_filled_level_eV": -8.63, "orbital_gap_eV": 3.81, "zero_point_energy_kJ_per_mol": 40.5, "entropy_at_298_K_J_per_mol_K": 365, "strongest_harmonic_infrared_bands_[cm⁻¹,km/mol]": [[370, 39], [401, 41], [411, 181], [1090, 128], [2035, 23]], "atoms_Å": "Mo 0.000 0.000 0.000; O -0.768 -1.067 -0.983; H 1.627 -0.340 -0.079; Cl 0.903 1.467 -1.470; Cl -1.234 1.534 1.122; Cl 0.492 -1.264 1.814"}}, {"species": "HCl", "name": "hydrogen chloride", "formula": "HCl", "smiles": "Cl", "spin": "singlet"}], "run_times": ["search over shapes, conformers and spins, with the learned potential OrbMol-v2, 4 runs (2 to 6 atoms): 9 to 22 s each on 4 vCPUs (AMD EPYC).", "PBE0-D3(BJ) relaxations and vibrations, in the DFT code, 4 runs (2 to 6 atoms): 3 to 486 s each on 4 vCPUs (AMD EPYC).", "single points in four functionals, with PBE0's charges and bond orders, in the DFT code, 5 runs (2 to 8 atoms): 8 to 111 s each on 4 vCPUs (AMD EPYC).", "PBE0 single points without and with spin–orbit coupling, in the DFT code, 5 runs (2 to 8 atoms): 3 to 12 s each on 4 vCPUs (AMD EPYC).", "CCSD(T) in a triple-zeta basis, and MP2 in a quadruple-zeta one, in the DFT code, 2 runs (6 to 8 atoms): 35 to 50 s each on 16 vCPUs (AMD EPYC).", "CCSD(T) in a triple-zeta basis, and MP2 in a quadruple-zeta one, in the DFT code, 2 runs (2 atoms): 3 s each on 4 vCPUs (AMD EPYC).", "CCSD(T) in a triple-zeta basis, and MP2 in a quadruple-zeta one, in the DFT code (6 atoms): 36 s on 8 vCPUs (AMD EPYC).", "search for the saddle point, with the learned potential OrbMol-v2 (8 atoms): 185 s on 4 vCPUs (AMD EPYC).", "PBE0-D3(BJ) saddle search and vibrations, in the DFT code (8 atoms): 508 s on 4 vCPUs (AMD EPYC)."]}